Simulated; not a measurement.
{"formula": "Rb2TbScTe4", "space_group": "P2/m", "property": "point defect", "of": {"defect": "Ba on Rb's site", "site": ["Rb", "1e", 0.5, 0.5, 0]}, "method": {"name": "r²SCAN+rVV10 supercell at one k-point, searched from several starting structures in PBEsol, corrected for its size, and set against HSE06's band edges", "program": "VASP 6.6.1, with our DFT code for the band edges and the permittivity, and pydefect 0.10.1 for the correction"}, "notes": ["Only the nearest neighbours are listed, so longer bonds may be left out.", "The remaining notes are on the crystal's structure and ground state.", "Tb is calculated as trivalent, with its 4f electrons held in the core, so their moment and levels are left out. Its PAW file is pslibrary's, regenerated with an added f projector that was set by agreement with VASP.", "The gap in r²SCAN+rVV10 is typically 20 to 30% too narrow, by our tests."], "caution": "Some of these results are doubtful; see the notes after them.", "structure": {"cell": {"a": 7.626, "b": 4.399, "c": 8.792, "beta": 106.77}, "sites": [["Rb", "1a", 0, 0, 0], ["Rb", "1e", 0.5, 0.5, 0], ["Tb", "1f", 0, 0.5, 0.5], ["Sc", "1g", 0.5, 0, 0.5], ["Te", "2m", 0.2438, 0, 0.6996], ["Te", "2n", 0.2789, 0.5, 0.3059]], "relaxed_in": "r²SCAN+rVV10", "starting_structure": "a calculated one from the Alexandria database"}, "values": {"host_band_gap_eV": 1.72, "stable_charges": [1, 0], "transition_levels": [{"charges": "+1/0", "above_valence_band_eV": 1.66, "below_conduction_band_eV": 0.05, "kind": "shallow donor"}], "formation_energy_with_fermi_level_at_valence_band_top_eV": {"+1": -0.95, "0": 0.71}, "formation_energy_with_fermi_level_in_mid_gap_eV": -0.09, "growth_for_these_energies": {"favours_the_defect": "most", "chemical_potentials_from_elements_at_0_K_eV": {"Ba": -1.95, "Rb": -0.9}, "in_equilibrium_with": ["the phases into which the crystal would decompose, in its place", "solid RbScTe₂ (structure by analogy)", "solid BaTe from the Materials Project", "solid ScTe from the Materials Project"]}}, "ground_state": {"method": "r²SCAN+rVV10", "program": "our DFT code", "energy_above_hull_meV_per_atom": 8, "magnetic_order_without_4f_moments": "none"}, "notes_on_the_results": {"notes": ["Charges from +1 to −1 were calculated, in a supercell of 48 atoms whose images lie 9.8 Å apart. There, at one mean-value k-point, away from Γ, VASP relaxed ten defect structures with PBEsol, and then, with r²SCAN+rVV10, the best at each charge that the defect held. A relaxation stops, often at its first step in the second functional, once it is predicted to gain under 4 meV more in the first or 8 meV in the second, and that gain is counted. One that runs out of steps may have up to 50 meV left. The size correction (after Kumagai and Oba) uses a static permittivity of 7.8 to 15.7 by axis. Of two sites it is on the one that is lowest at a charge of +1, by 0.14 eV in PBEsol. Its other charges were started only there, and on another site its levels may differ.", "Aligned by the mean electrostatic potential, HSE06's valence-band top lies 0.19 eV below r²SCAN+rVV10's, and its conduction-band bottom 0.24 eV above r²SCAN+rVV10's, whose gap is 1.28 eV with the supercell's settings. Spin–orbit coupling is left out, and may narrow that gap by up to a few tenths of an eV. The 4f electrons of Tb are held in the core, so any band edge, level or trapping that they would bring is left out. Unless it is said below, a deep level stays put while those edges move, so its depth changes by that edge's shift.", "The level (+1/0) is shallow: no deeper state of its electron was found by a search that began in PBEsol, and a hydrogen-like model with a calculated band mass of 0.61 free-electron masses binds it by roughly 0.054 eV.", "At a charge of +1, it has 6 Te at 3.49 Å, where Rb had 6 Te at 3.56 Å.", "These energies put the crystal 8 meV per atom above its competing phases of other formulas, which is within the functional's error, so it is taken as level with them, which narrows the chemical potentials' range or fixes them.", "At a charge of −1 the extra electrons spread widely from each of the search's usual starting structures that settled in PBEsol, whose conduction band lies too low. So three distorted starting structures were relaxed again at a k-point where that band lies 0.19 eV higher. None gave a settled structure with those electrons localised in the gap. A DX centre isn't ruled out.", "With the Fermi level less than 0.95 eV above the valence-band top its energy is below zero, so it would form until it had pushed the Fermi level back."], "on_the_method": {"known_error": "Twenty donors' levels were 0.15 eV from measured ones on average, but the seven deeper than 0.1 eV were 0.4 off and the worst 1.4; formation energies were 0.5 eV off for Schottky and Frenkel pairs, nearly all in halides, and a like calculation of neutral oxygen vacancies was 0.8 eV off."}}, "run_times": {"this_property": ["Our DFT code, r²SCAN single point, 2 runs (8 atoms): 7 s (36 k-points) and 17 s (140 k-points) on 4 vCPUs (Intel Xeon).", "Our DFT code, r²SCAN single point with band energies (8 atoms, 36 k-points, bands at 96 k-points): 14 s on 16 vCPUs (Intel Xeon).", "Our DFT code, r²SCAN single point with band energies, 2 runs (8 atoms): 12 s (36 k-points, bands at 21 k-points) and 13 s (72 k-points, bands at 4 k-points) on 4 vCPUs (Intel Xeon).", "Our DFT code, HSE06 single point with band energies (8 atoms, 48 k-points, bands at 1 k-point): 1.9 min on 16 vCPUs (Intel Xeon).", "Our DFT code, r²SCAN DFPT Γ-point phonons, permittivity and Born charges with their ground state (8 atoms, 80 k-points, 384-point k-mesh for the field's response in a reduced basis, 672-point k-mesh for the sum of the electric susceptibility): 9.0 min on 16 vCPUs (Intel Xeon).", "pydefect, finite-size charge corrections, 9 runs: 2 to 3 s each on 4 vCPUs (AMD EPYC), summing to 22 s.", "Its runs, timed or not, include those on the perfect crystal, and any on an element, but not those behind its hull of competing phases."]}}